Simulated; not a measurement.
{"formula": "ZnBe2S3", "space_group": "Fdd2", "property": "core-level shift in X-ray photoemission", "of": {"line": "S 2p", "reference": "2H-TaS₂, in space group 194"}, "method": {"name": "r²SCAN without spin–orbit coupling, with a core electron taken out of one atom in a supercell of 72 atoms, and the valence electrons relaxed (ΔSCF). Our own script subtracts the reference crystal's result", "program": "VASP 6.6.1, with our DFT code and pydefect 0.10.1 for a charged supercell's images", "known_error": "In our tests on 31 lines of mostly covalent crystals with a gap and no oxygen or halogen, it missed the measured shifts by 0.3 eV on average, usually too high, and by about 0.9 in diamond, AlN and ZnS, while in ionic oxides most shifts were about 1 eV too high."}, "notes": ["The hole leaves the supercell charged. The screening part includes a correction of +0.38 eV for its periodic images, with the electrons' permittivity of 5.1 to 5.2 that our DFT code gives in r²SCAN.", "Counted from the valence band's top, as the known error's measurements of such crystals are too, a shift tells as much of that top as of the atom's charge. Counted from the Fermi level, as most spectra are, the line would lie higher by up to that top's real distance from the conduction band. The top is r²SCAN's, whose error differs between kinds of state, so a small shift between two crystals with unlike tops may be the functional's.", "The sites of S are numbered as the structure lists them, and a value without a site is the mean over its atoms.", "A positive shift is a higher binding energy than the reference's. The initial-state part is from the level's depth in the ground state, and the screening part is positive where the hole is screened less well than in the reference. Satellites, vibrations and surfaces are left out.", "The level's depth is from the crystal's own cell, and the screening part from two runs of the supercell with the same settings, with the hole and without. There the hole's atom is a species of its own, and the others may have softer PAW files.", "The reference was calculated at its measured structure.", "The remaining notes are on the crystal's structure and ground state.", "The gap in r²SCAN is typically 20 to 30% too narrow, by our tests."], "values": {"binding_energy_from_the_valence_band_top_eV": 160.97, "binding_energy_shift_eV": 0.16, "initial_state_part_eV": -0.89, "screening_part_eV": 1.05, "binding_energy_from_the_valence_band_top_by_site_eV": {"S1": 161.0, "S2": 160.89, "S3": 161.02}, "binding_energy_shift_by_site_eV": {"S1": 0.19, "S2": 0.08, "S3": 0.21}, "initial_state_part_by_site_eV": {"S1": -0.87, "S2": -0.94, "S3": -0.86}, "screening_part_by_site_eV": {"S1": 1.06, "S2": 1.02, "S3": 1.07}, "counted_from": "the valence band's top", "reference_counted_from": "the Fermi level"}, "structure": {"cell": {"a": 7.148, "b": 21.424, "c": 10.031}, "sites": [["Zn", "16b", 0.0017, 0.1696, 0], ["Be", "8a", 0, 0, 0.0005], ["Be", "8a", 0, 0, 0.4999], ["Be", "16b", 0.0009, 0.1656, 0.4991], ["S", "16b", 0.0018, 0.2576, 0.1332], ["S", "16b", 0.0161, 0.4212, 0.6233], ["S", "16b", 0.0162, 0.0825, 0.6174]], "relaxed_in": "r²SCAN", "starting_structure": "a calculated one from the Alexandria database"}, "ground_state": {"method": "r²SCAN", "program": "our DFT code", "energy_above_hull_meV_per_atom": 19, "magnetic_order": "none"}, "run_times": {"this_property": ["Our DFT code, r²SCAN DFPT permittivity and Born charges with their ground state (24 atoms, 32 k-points, further k-points of its own for the field's response): 39 s on 16 vCPUs (AMD EPYC).", "pydefect, image-charge correction: 2 s on 4 vCPUs (AMD EPYC).", "Its runs, timed or not, include those on its reference."]}}